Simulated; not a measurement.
{"formula": "LaMnCoC2", "space_group": "I-4m2", "property": "magnetic ordering temperature, exchange couplings and magnons", "method": {"name": "r²SCAN linear response, with a classical Monte Carlo", "program": "The DFT code and UppASD 6.0.2"}, "notes": ["The spins are turned slightly, with all the electrons free to relax, and the energy is mapped on E = −Σ J e·e over pairs of unit vectors, so a positive J favours parallel spins.", "The Curie–Weiss temperature is much rougher than an ordering temperature, and can have the wrong sign where couplings compete.", "A coupling's neighbours are the number of such pairs that an atom of its first site has, on average.", "The remaining notes are on the crystal's structure and ground state.", "r²SCAN puts the magnetic metals Cr, Fe and Co too low in energy beside many of their compounds, so one that has been made can seem unstable, most of all where that element is among its competing phases.", "r²SCAN can give a metal moments that are too large, or that the real one lacks, and can choose the wrong order."], "caution": "Some of these results are doubtful; see the notes after them.", "structure": {"cell": {"a": 3.419, "c": 10.74}, "sites": [["La", "2a", 0, 0, 0], ["Mn", "2c", 0, 0.5, 0.25], ["Co", "2d", 0, 0.5, 0.75], ["C", "4e", 0, 0, 0.3406]], "relaxed_in": "r²SCAN", "starting_structure": "a guess, made by putting other elements into a known structure and scaling its cell"}, "values": {"neel_temperature_K": 592, "mean_field_temperature_K": 810, "curie_weiss_temperature_K": 537, "model_keeps_the_order": true, "magnon_bandwidth_meV": 391, "fastest_magnon_speed_km_per_s": 33, "slowest_magnon_speed_km_per_s": 26, "mean_spins_with_what_they_induce_μB": {"Mn": 1.67, "Co": 0.28}, "chief_couplings": [{"pair": "Mn–Co", "distance_Å": 2.42, "neighbours": 4, "spins": "opposed", "J_meV": -11.2}, {"pair": "Mn–Co", "distance_Å": 5.41, "neighbours": 8, "spins": "opposed", "J_meV": 1.0}, {"pair": "Mn–Mn", "distance_Å": 3.42, "neighbours": 4, "spins": "parallel", "J_meV": 31.5}, {"pair": "Mn–Mn", "distance_Å": 4.83, "neighbours": 4, "spins": "parallel", "J_meV": 7.3}, {"pair": "Mn–Mn", "distance_Å": 5.89, "neighbours": 8, "spins": "opposed", "J_meV": -3.6}, {"pair": "Mn–Mn", "distance_Å": 6.84, "neighbours": 4, "spins": "parallel", "J_meV": 4.7}, {"pair": "Co–Co", "distance_Å": 3.42, "neighbours": 4, "spins": "parallel", "J_meV": -2.4}]}, "ground_state": {"method": "r²SCAN", "program": "dft", "energy_above_hull_meV_per_atom": 127, "magnetic_order": "antiferromagnetic"}, "notes_on_the_results": {"notes": ["In this calculation it is a metal.", "All of one atom's couplings add up to: Mn +233, Co +22.8 meV. In such a sum each counts as positive where it favours this order. The model fades them out between 12 and 24 Å, and each sum is of the faded ones, though the chief couplings are given whole. In the model, parallel spins lie 43 meV per spin above this order, with the structure held.", "In the model this order is stable against every small turn, so no spiral, canting or other order lies lower.", "Pairs with the small moments of Co carry 41% of the couplings. Such moments change their size as they turn, which the model leaves out, so the temperatures are rough.", "The magnons are from linear spin-wave theory without anisotropy. The higher magnons would be broadened by the electrons' spin flips.", "The response is on a k-mesh of 1,125 points, with a smearing of 0.1 eV.", "A metal's distant couplings converge slowly. In our test on 142 metals of up to 16 atoms, by the force theorem, a k-mesh 1.5 times as fine, with the couplings faded out by 36 Å, changed the mean-field temperature by a median 1%. It changed those stiffnesses and magnon speeds that we would give as values by a median 3%, and one in ten by over 14%, and it reversed the order's stability against small turns in 9 of the metals.", "The remaining notes are on the crystal's structure and ground state.", "The crystal's relaxation moved far from the starting structure."]}, "run_times": {"this_property": ["r²SCAN single point (10 atoms, 128 k-points, spin-polarised, light settings): 7 s on 4 vCPUs (Intel Xeon).", "r²SCAN single point with exchange couplings (10 atoms, 1,125 k-points, spin-polarised): 13 min on 8 vCPUs (Intel Xeon).", "UppASD, classical Heisenberg Monte Carlo temperature scan with the model's ground state and spin waves (4 spins and 3,696 couplings per cell, supercells of some thousands of spins): 10 min on 4 vCPUs (Intel Xeon).", "Together these used 2.4 vCPU-hours."]}}